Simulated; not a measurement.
{"formula": "MgH2", "space_group": "P4_2/mnm", "property": "relaxed structure and ground state", "method": {"name": "revPBE", "program": "dft", "in_general": "The crystal is relaxed with density functional theory in a plane-wave PAW code, using revPBE, a GGA functional, with spin. DFT starts from a learned potential's guess (PET-MAD or PET-OMat) where that lies near the starting structure, and from the starting structure too where the guess goes far. A few collinear magnetic orders are tried wherever a moment survives, and the relaxation keeps the starting symmetry unless such an order lowers it. All this is at 0 K, for perfectly ordered crystals, without zero-point energy, spin–orbit coupling, a Hubbard U or long-range dispersion forces."}, "structure": {"cell": {"a": 4.561, "c": 3.034}, "sites": [["Mg", "2a", 0, 0, 0], ["H", "4f", 0.3046, 0.3046, 0]], "relaxed_in": "revPBE", "starting_structure": "a measured one from the Crystallography Open Database", "before_relaxation": {"space_group": "P4_2/mnm", "cell": {"a": 4.517, "c": 3.021}, "sites": [["Mg", "2a", 0, 0, 0], ["H", "4f", 0.306, 0.306, 0]]}}, "values": {"volume_Å3_per_atom": 10.52, "density_g_per_cm3": 1.38, "formation_energy_eV_per_atom": -0.122, "band_gap_eV": 3.83, "least_direct_gap_eV": 4.61, "magnetic_order": "none"}, "measured": ["Measured at an unlisted temperature: a = 4.517 Å and c = 3.021 Å (Ellinger et al., Journal of the American Chemical Society 77, 2647, 1955; COD 4124639). The relaxed volume is 2.4% larger. In the measured cell, the relaxed fractional coordinates put every atom within 0.01 Å of its measured place."], "notes_on_the_results": {"notes": ["Relaxed MgH₂: space group P4_2/mnm, 6 atoms in the primitive cell, 10.52 Å³ per atom, 1.38 g/cm³", "Neighbours: Mg has 6 H (2 at 1.96 and 4 at 1.97 Å) [MgH₆ octahedron, angles 79 to 101°]. H has 3 Mg (1 at 1.96 and 2 at 1.97 Å). The shortest Mg–Mg distance is 3.03 Å.", "Formation energy: −0.122 eV per atom, from hcp Mg (space group P6_3/mmc) and H₂ molecules.", "Magnetism: no moments survive from a start with parallel spins.", "Band gap (revPBE): 3.83 eV, indirect, from a point near k = (0.15, 0.15, 0.08) to a point near k = (0.4, 0.4, 0.5). The least direct gap is 4.61 eV, at a point near k = (0.33, 0.33, 0.5). Here k is in the reciprocal axes of the conventional cell."]}, "run_times": {"this_calculation": ["revPBE single point, 2 runs (6 atoms): 1 s (588 k-points) and 2 s (144 k-points, spin-polarised) on 4 vCPUs (AMD EPYC).", "revPBE relaxation (6 atoms, 144 k-points, 6 steps): 4 s on 4 vCPUs (AMD EPYC).", "revPBE single point with band energies, 4 runs (6 atoms, 144 k-points): from 1 s (bands at 110 k-points) to 2 s (bands at 31 k-points) on 4 vCPUs, summing to 6 s.", "Together these used 52 vCPU-seconds."]}}